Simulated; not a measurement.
{"formula": "BaSbSe2F", "space_group": "P-1", "property": "orbital make-up of the electronic states", "method": {"name": "r²SCAN+rVV10, with Löwdin's projections of the states", "program": "our DFT code", "known_error": "In our tests on 61 crystals, our DFT code and VASP agreed within 0.05 eV on a centre and 1 point on a share nine times in ten, but another choice of orbitals often changes a share by 10 to 60% of itself, and typically moves a centre by 0.1 eV, or by 0.3 for an early metal's d and 0.7 for a metal's p."}, "notes": ["Our DFT code projects the states on free atoms' orbitals, made orthogonal by Löwdin's method, and our own script averages over energy, so counts and shares are approximate.", "A shell's centre is the mean energy of the middle 80% of its filled states, over all its element's atoms, and its marks are the means around their 10% and 90% points. Its count includes its share of the bonds, so a formally empty shell has one too.", "What a shell has below the lowest energy that is counted, as in the 2s bands of N, O and F, is left out, so its count can be short.", "Energies are from the valence-band top, and states are counted down to −12 eV, or −17 for Ba 5p and Sb 5s. A shell may have gaps between its marks, so its centre is a mean and needn't be a level. Weight in a distant band can pull a mark far out, and the centre too.", "The shares of the highest filled and the lowest empty state are means over any states that are degenerate with them. Those within 0.3 eV can differ, since a flatter band nearby can outweigh that state.", "The rest of the states lies in shells that aren't named, such as most elements' outer s, or in no orbital, as between the atoms. Most metals' empty p shells aren't projected on, so their neighbours' counts and shares take in part of that weight.", "The empty d shell of Ba is projected on for the shares, and not for the counts.", "The d shell of Ba is wide enough to take in part of the neighbours' states, so its weight in the filled states can be too high.", "These states are calculated without spin–orbit coupling, which would split Ba 5p, Sb 5p and Se 4p.", "The remaining notes are on the crystal's structure and ground state.", "The gap in r²SCAN+rVV10 is typically 20 to 30% too narrow, by our tests."], "caution": "The crystal's structure or ground state is in some doubt; see the notes after the results.", "values": {"filled_shells": {"Ba 5p": {"electrons_per_atom": 6.0, "centre_eV": -11.39, "lower_mark_eV": -11.9, "upper_mark_eV": -10.4}, "Sb 5s": {"electrons_per_atom": 1.8, "centre_eV": -8.3, "lower_mark_eV": -13.1, "upper_mark_eV": -2.2}, "Sb 5p": {"electrons_per_atom": 2.3, "centre_eV": -2.76, "lower_mark_eV": -4.5, "upper_mark_eV": -1.0}, "Se 4p": {"electrons_per_atom": 4.7, "centre_eV": -1.58, "lower_mark_eV": -4.5, "upper_mark_eV": -0.3}, "F 2p": {"electrons_per_atom": 5.8, "centre_eV": -3.95, "lower_mark_eV": -4.3, "upper_mark_eV": -3.5}}, "shares_within_0.3_eV_of_the_valence_band_top_percent": {"Se 4p": 84, "Sb 5p": 5, "Sb 5s": 4, "Ba 5d": 3, "F 2p": 1, "the rest": 2}, "shares_within_0.3_eV_of_the_conduction_band_bottom_percent": {"Sb 5p": 57, "Se 4p": 27, "Sb 5s": 3, "Ba 5d": 3, "the rest": 10}, "shares_of_the_highest_filled_state_percent": {"Se 4p": 85, "Sb 5p": 5, "Sb 5s": 4, "Ba 5d": 2, "F 2p": 1, "the rest": 2}, "shares_of_the_lowest_empty_state_percent": {"Sb 5p": 63, "Se 4p": 22, "Ba 5d": 3, "Sb 5s": 2, "the rest": 9}}, "structure": {"cell": {"a": 6.23, "b": 6.332, "c": 13.815, "alpha": 94.9, "beta": 85.35, "gamma": 90.18}, "sites": [["Ba", "2i", 0.228, 0.0154, 0.1065], ["Ba", "2i", 0.272, 0.4761, 0.8923], ["Sb", "2i", 0.2649, -0.0307, 0.6255], ["Sb", "2i", 0.2303, 0.621, 0.3747], ["Se", "2i", 0.1628, 1.0301, 0.3716], ["Se", "2i", 0.2124, 0.5282, 0.1956], ["Se", "2i", 0.2886, 0.957, 0.8055], ["Se", "2i", 0.3446, 0.3747, 0.6176], ["F", "2i", -0.0003, 0.746, 0.9982], ["F", "2i", 0.4999, 0.2489, 0.0016]], "relaxed_in": "r²SCAN+rVV10", "starting_structure": "a calculated one from the Alexandria database"}, "ground_state": {"method": "r²SCAN+rVV10", "program": "our DFT code", "energy_above_hull_meV_per_atom": 0, "magnetic_order": "none"}, "notes_on_the_results": {"notes": ["The highest energy at which Ba 5p holds most of the states is −10.96 eV, and the next band begins 2.25 eV above that.", "The remaining notes are on the crystal's structure and ground state.", "The crystal's relaxation moved far from the starting structure."]}, "run_times": {"this_property": ["Our DFT code, r²SCAN+rVV10 single point with density of states, 2 runs (20 atoms, 48 k-points, 324-point k-mesh for the density of states): 1.7 min each on 16 vCPUs (AMD EPYC).", "Of these, the runs added for the analysis of the shells (methods run: r²SCAN+rVV10) used 27 vCPU-minutes.", "Of these, the runs added for the analysis of the band edges (methods run: r²SCAN+rVV10) used 27 vCPU-minutes.", "A calculation may also rest on runs that weren't added for it."]}}